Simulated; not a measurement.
{"step": "Ti(cyclo[CCHCHCHCH])(Cp)* → Ti(Cp)* + cyclo[CCHCHCHCH]*", "abbreviations": {"Cp": "cyclopentadienyl, C5H5"}, "face": "TiSi(210)", "about": "Part of a network of reactions for the thermal atomic layer deposition of TiSi on itself. The slab was cut from the crystal at rev-vdW-DF2's lattice (a = 6.520, b = 3.632, c = 4.994 Å), and is 8.2 Å thick, with its lowest 56% of atoms held and Si outermost. In rev-vdW-DF2 it had the lowest surface energy of 38 endings of 9 low-index faces that aren't polar, each in its smallest cell, at chemical potentials midway between those of the film's equilibria with its two neighbouring solids. In rev-vdW-DF2's tests of this slab with Cl, CO and an adatom, a finer k-mesh than the energies' moved an energy of adsorption by up to 0.005 eV (0.3%), a wider cell (where the site was the same) by 0.006 eV (0.4%), and more held layers by 0.03 eV (1.6%), where the percentages are of those energies' mean size.", "method": "Plane-wave PAW DFT in our DFT code. rev-vdW-DF2 made the structures and vibrations, from starts that learned potentials proposed, and r²SCAN+rVV10, optB88-vdW and RPBE are single points on those structures. optB88-vdW is close kin to rev-vdW-DF2, so their agreement shows little, and RPBE has no dispersion, so it binds large fragments too weakly. A star marks what is adsorbed. Each fragment is alone in its cell on a clean face, where a film that grows is crowded and rough. Energies are electronic, with no zero-point energy unless they say so. The slab is Ti64Si64, with its lowest 72 atoms held, in a cell of 1.95 nm² by 27.5 Å, with a dipole correction. Its k-mesh is 2×2 shifted for structures and 2×2 shifted for energies, which are extrapolated from a Gaussian smearing of 0.2 eV. Each energy had a search for lower electronic states. rev-vdW-DF2's also tested for a magnet, and the other methods have spin only where it found one. Wavenumbers are with the slab held still, so by the reduced mass the stretch of a bond to one of its atoms is too low, by up to about half where that atom is much the lighter. Reactants and products are each at their lowest found, and apart, from runs that aren't among those timed here. Atoms count as bonded within 1.22 times the sum of their covalent radii plus 0.1 Å, and hollows of different stacking aren't told apart.", "search": "The learned potential PET-MAD began 32 scans, and refined the lowest, which it also tried at 24 other places. Another learned potential climbed from 32 copies of the lowest tops. DFT tried 1 of the lowest paths, and a lower one may exist. Moves between sites and conformers are taken to be faster than the step. One calculator jumped between all these structures, which is the likely cause of any warning on its trajectory's energy.", "known_errors": ["Against 15 barriers of small molecules on Ru, Rh, Ir and NiAl, derived from measurements (three are those of functionals that match molecular beams, one of them RPBE), the mean absolute error was 0.41 eV (46% of the mean size) in rev-vdW-DF2, 0.50 (55%) in r²SCAN+rVV10, 0.35 (39%) in optB88-vdW and 0.16 (18%) in RPBE. On average rev-vdW-DF2 put the 7 from the gas 0.56 eV (77%) too low, the 5 splittings on the surface 0.29 eV (31%) too low and the 3 recombinations 0.28 eV (22%) too high. In rev-vdW-DF2, 29 differences between them of over 0.2 eV (0.87 on average) were 58% off, and 86% had the right sign. So rev-vdW-DF2 missed our pass mark (0.2 eV and 25%, with differences under 50% off and 85% right in sign). RPBE met it. Trends between faces are barely tested. No measured case had a halogen, a precursor or a large ligand, or was on Mo or a silicide.", "In all 26 whole reactions that were checked against tabulated enthalpies (of metal halides, carbonyls and RuO₄), all four methods put the way from the gaseous precursor to the film too far uphill, by a mean 1.6 to 1.9 eV a molecule (47% to 57% of the mean size). Their spread doesn't show this error, and how it's shared among the steps is unknown.", "A random 162 steps were searched again on PET-MAD alone, about three times as hard and from another seed. In rev-vdW-DF2 its top was over 0.1 eV lower (about 14% of a typical barrier) in 24, and that much higher in 11. Only 10 of the lower ones were converged saddles that lead to the products, and those were at most 0.5 eV lower.", "As a test of the program alone, VASP made r²SCAN+rVV10 single points on the same structures for 1099 steps of smaller fragments without spin. Its barriers differed from our DFT code's by a mean 0.004 eV (0.6% of their mean size), and by at most 0.03."], "outcome": "The top is a saddle that was converged on DFT's forces, with a negative curvature along its mode. DFT relaxations from its two sides gave the structures before and after it. Those could stop at 0.05 eV/Å, so either may be a shelf and no true minimum.", "top_above_the_reactants_eV": {"rev-vdW-DF2": 0.4, "r²SCAN+rVV10": 0.34, "optB88-vdW": 0.37, "RPBE": 0.33, "range": "0.07 eV, 19% of their mean size (0.06 eV without RPBE)"}, "reaction_energy_eV": {"rev-vdW-DF2": 0.12, "r²SCAN+rVV10": 0.04, "optB88-vdW": 0.1, "RPBE": -0.05, "range": "0.17 eV, of values near zero (0.08 eV without RPBE)", "signs": "differ, but only by RPBE's"}, "rates": {"about": "By transition-state theory, at kT/h over the highest in free energy of the top and the two sides, with no tunnelling, diffusion or count of equivalent paths. Where two fragments meet, a constant is per site, and is to be multiplied by both coverages. The adsorbate's atoms vibrate harmonically on a rigid slab, with imaginary modes and those under 50 cm⁻¹ raised to that, which understates the entropy of what is loosely bound.", "°C": [200, 300, 400], "forward": {"rev-vdW-DF2_zero_point_change_to_the_top_eV": 0.0, "rev-vdW-DF2_prefactor_over_the_top_at_300_°C_per_s": "3.7e+12", "log10_rate_constant_per_s": {"rev-vdW-DF2": [8.2, 9.0, 9.5], "r²SCAN+rVV10": [8.9, 9.5, 10.0], "optB88-vdW": [8.6, 9.3, 9.8], "RPBE": [9.0, 9.6, 10.1], "range": [0.8, 0.6, 0.6], "range_without_RPBE": [0.7, 0.5, 0.5]}}, "backward": {"rev-vdW-DF2_zero_point_change_to_the_top_eV": -0.01, "rev-vdW-DF2_prefactor_over_the_top_at_300_°C_per_s": "2.6e+12", "log10_rate_constant_per_s": {"rev-vdW-DF2": [9.5, 10.0, 10.4], "r²SCAN+rVV10": [9.4, 9.9, 10.3], "optB88-vdW": [9.6, 10.1, 10.4], "RPBE": [8.5, 9.2, 9.7], "range": [1.1, 0.9, 0.7], "range_without_RPBE": [0.2, 0.2, 0.1]}}}, "in_rev-vdW-DF2": {"apart": {"Ti(cyclo[CCHCHCHCH])(Cp)*": "Ti to 2 Si and 2 Ti; C to 1 Si and 1 Ti; C to 1 Ti (×3); C to 2 Ti", "Ti(Cp)*": "Ti to 2 Si and 3 Ti", "cyclo[CCHCHCHCH]*": "C to 1 Si and 1 Ti; C to 1 Ti (×4)"}, "along_the_path": {"before": {"eV_against_the_top_on_the_structures_mesh": -0.41, "parting_Ti1–C12_Å": 2.29, "bonded": "Ti to 2 Si and 3 Ti; C to 1 Si and 1 Ti; C to 1 Ti (×3); C to 2 Ti"}, "top": {"eV_against_the_top_on_the_structures_mesh": 0.0, "parting_Ti1–C12_Å": 3.16, "bonded": "Ti to 2 Si and 3 Ti; C to 1 Si and 1 Ti; C to 1 Ti (×3); C to 2 Ti"}, "after": {"eV_against_the_top_on_the_structures_mesh": -0.16, "parting_Ti1–C12_Å": 3.9, "bonded": "Ti to 3 Si and 2 Ti; C to 1 Si and 1 Ti; C to 1 Ti (×3); C to 2 Ti"}}, "at_the_top": {"bonds_to_the_slab_Å": {"Ti1–Si(s)": [2.45, 2.81], "Ti1–Ti(s)": [2.99, 3.0, 3.11], "C12–Si(s)": [1.88], "C12–Ti(s)": [2.29], "C13–Ti(s)": [2.37], "C15–Ti(s)": [2.45], "C17–Ti(s)": [2.41], "C19–Ti(s)": [2.3, 2.61]}, "own_bonds_Å": {"Ti1–C2": 2.31, "Ti1–C4": 2.37, "C2–C4": 1.43, "Ti1–C6": 2.38, "C4–C6": 1.41, "Ti1–C8": 2.36, "C6–C8": 1.43, "Ti1–C10": 2.33, "C2–C10": 1.44, "C8–C10": 1.42, "C12–C13": 1.44, "C13–C15": 1.41, "C15–C17": 1.42, "C12–C19": 1.44, "C17–C19": 1.43}, "bader_charge_e": -0.74, "bader_charges_e": {"Ti1": 1.15, "C2": -0.24, "C4": -0.13, "C6": -0.14, "C8": -0.15, "C10": -0.15, "C12": -0.84, "C13": -0.14, "C15": -0.11, "C17": -0.13, "C19": -0.26}, "work_function_eV": {"clean": 4.58, "with_it": 4.08}, "d_band_centre_of_the_bonded_atoms_when_clean_eV": 1.03, "moment_of_the_cell_μB": 1.11, "largest_move_of_a_slab_atom_Å": 0.37, "wavenumbers_cm-1": "69i 52 84 101 112 121 169 173 205 271 299 308 312 367 373 580 588 589 632 768 781 782 804 811 820 821 826 837 869 874 896 916 956 995 1012 1033 1040 1049 1060 1107 1114 1149 1223 1297 1316 1329 1352 1380 1397 1404 1410 2813 2910 3109 3126 3132 3136 3143 3144 3155", "structure_Å": "Ti1 0.00 0.00 1.41; C2 -1.25 1.66 2.41; H3 -1.91 2.43 1.98; C4 -1.68 0.44 3.02; H5 -2.68 0.02 2.93; C6 -0.59 -0.13 3.71; H7 -0.60 -1.09 4.22; C8 0.52 0.75 3.58; H9 1.51 0.58 3.99; C10 0.12 1.86 2.80; H11 0.74 2.72 2.53; C12 -1.61 -2.72 1.48; C13 -1.53 -4.04 2.04; H14 -0.61 -4.61 2.16; C15 -2.83 -4.48 2.35; H16 -3.09 -5.44 2.81; C17 -3.75 -3.46 2.00; H18 -4.83 -3.49 2.16; C19 -3.01 -2.37 1.45; H20 -3.43 -1.35 1.31; Si(s) -0.61 -0.21 -0.96; Ti(s) 1.21 1.62 -0.81; Ti(s) 1.78 -1.49 -0.48; Ti(s) -1.81 1.88 -0.28; Si(s) -0.46 -2.40 0.03; Ti(s) -2.64 -4.07 -0.05; Ti(s) -3.06 -1.04 -0.79"}}, "notes": ["Whatever has over nine atoms other than H is in a wider cell than the rest. Each energy is taken against its own cell's clean slab."], "doubts": ["Some of these results are doubtful; see the notes after them."], "notes_on_the_results": {"doubts": ["Ti(cyclo[CCHCHCHCH])(Cp)* has a ring that lies on the slab, and holds its Ti by only one carbon, so it's well on the way to splitting."]}, "run_times": ["a search for a fragment's poses with the learned potential PET-MAD (148 atoms): 1,463 s on 16 vCPUs (AMD EPYC).", "a search for a step's saddles with the learned potential PET-MAD (148 atoms): 2,693 s on 16 vCPUs (Intel Xeon).", "rev-vdW-DF2 search for a saddle and its ends in our DFT code, with the learned potential PET-MAD choosing the steps (148 atoms): 1,726 s on 16 vCPUs (AMD EPYC).", "rev-vdW-DF2 relaxation of a slab in our DFT code (128 atoms): 98 s on 16 vCPUs (AMD EPYC).", "rev-vdW-DF2 single point on a slab in our DFT code, with a search for lower electronic states, 3 runs (128 to 148 atoms): 168 to 498 s each on 16 vCPUs (AMD EPYC, Intel Xeon).", "r²SCAN+rVV10 single point on a slab in our DFT code, with a search for lower electronic states, 2 runs (128 to 148 atoms): 363 to 738 s each on 16 vCPUs (AMD EPYC, Intel Xeon).", "optB88-vdW single point on a slab in our DFT code, with a search for lower electronic states, 2 runs (128 to 148 atoms): 154 to 384 s each on 16 vCPUs (AMD EPYC, Intel Xeon).", "RPBE single point on a slab in our DFT code, with a search for lower electronic states, 2 runs (128 to 148 atoms): 49 to 267 s each on 16 vCPUs (AMD EPYC).", "searches for saddles and their ends with a learned potential, and not DFT (148 atoms): 30 s on one shared H100.", "rev-vdW-DF2 force constants of an adsorbate by finite differences in our DFT code, 4 runs (148 atoms): 2,004 to 5,603 s each on 16 vCPUs (AMD EPYC, Intel Xeon)."]}